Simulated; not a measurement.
{"step": "CH3CH2CH* → CH3CH2C* + H*", "face": "NiSi₂(111)", "about": "Part of a network of reactions for the thermal atomic layer deposition of NiSi2 on itself. The slab was cut from the crystal at rev-vdW-DF2's lattice (a = 5.437 Å), and is 10.9 Å thick, with its lowest 50% of atoms held and Si outermost. In rev-vdW-DF2 it had the lowest surface energy of 18 endings of 9 low-index faces that aren't polar, each in its smallest cell, at chemical potentials midway between those of the film's equilibria with its two neighbouring solids. In rev-vdW-DF2's tests of this slab with Cl, CO and an adatom, a finer k-mesh than the energies' moved an energy of adsorption by up to 0.02 eV (2.5%), a wider cell (where the site was the same) by 0.009 eV (1.1%), and more held layers by 0.01 eV (1.2%), where the percentages are of those energies' mean size.", "method": "Plane-wave PAW DFT in our DFT code. rev-vdW-DF2 made the structures and vibrations, from starts that learned potentials proposed, and r²SCAN+rVV10, optB88-vdW and RPBE are single points on those structures. optB88-vdW is close kin to rev-vdW-DF2, so their agreement shows little, and RPBE has no dispersion, so it binds large fragments too weakly. A star marks what is adsorbed. Each fragment is alone in its cell on a clean face, where a film that grows is crowded and rough. Energies are electronic, with no zero-point energy unless they say so. The slab is Ni36Si72, with its lowest 54 atoms held, in a cell of 1.15 nm² by 27.5 Å, with a dipole correction. Its k-mesh is 2×2 shifted for structures and 3×3 shifted for energies, which are extrapolated from a Gaussian smearing of 0.2 eV. Each energy had a search for lower electronic states. rev-vdW-DF2's also tested for a magnet, and the other methods have spin only where it found one. Wavenumbers are with the slab held still, so by the reduced mass the stretch of a bond to one of its atoms is too low, by up to about half where that atom is much the lighter. Reactants and products are each at their lowest found, and apart, from runs that aren't among those timed here. Atoms count as bonded within 1.22 times the sum of their covalent radii plus 0.1 Å, and hollows of different stacking aren't told apart.", "search": "The learned potential PET-MAD began 18 scans and 40 guesses with the bonds half made, and refined the lowest, which it also tried at 24 other places. Another learned potential climbed from 32 copies of the lowest tops. DFT tried 4 of the lowest paths, and a lower one may exist. Moves between sites and conformers are taken to be faster than the step. One calculator jumped between all these structures, which is the likely cause of any warning on its trajectory's energy.", "known_errors": ["Against 15 barriers of small molecules on Ru, Rh, Ir and NiAl, derived from measurements (three are those of functionals that match molecular beams, one of them RPBE), the mean absolute error was 0.41 eV (46% of the mean size) in rev-vdW-DF2, 0.50 (55%) in r²SCAN+rVV10, 0.35 (39%) in optB88-vdW and 0.16 (18%) in RPBE. On average rev-vdW-DF2 put the 7 from the gas 0.56 eV (77%) too low, the 5 splittings on the surface 0.29 eV (31%) too low and the 3 recombinations 0.28 eV (22%) too high. In rev-vdW-DF2, 29 differences between them of over 0.2 eV (0.87 on average) were 58% off, and 86% had the right sign. So rev-vdW-DF2 missed our pass mark (0.2 eV and 25%, with differences under 50% off and 85% right in sign). RPBE met it. Trends between faces are barely tested. No measured case had a halogen, a precursor or a large ligand, or was on Mo or a silicide.", "A random 162 steps were searched again on PET-MAD alone, about three times as hard and from another seed. In rev-vdW-DF2 its top was over 0.1 eV lower (about 14% of a typical barrier) in 24, and that much higher in 11. Only 10 of the lower ones were converged saddles that lead to the products, and those were at most 0.5 eV lower.", "As a test of the program alone, VASP made r²SCAN+rVV10 single points on the same structures for 1099 steps of smaller fragments without spin. Its barriers differed from our DFT code's by a mean 0.004 eV (0.6% of their mean size), and by at most 0.03."], "outcome": "The top is a saddle that was converged on DFT's forces, with a negative curvature along its mode. DFT relaxations from its two sides gave the structures before and after it. Those could stop at 0.05 eV/Å, so either may be a shelf and no true minimum.", "top_above_the_reactants_eV": {"rev-vdW-DF2": 1.54, "r²SCAN+rVV10": 1.64, "optB88-vdW": 1.54, "RPBE": 1.52, "range": "0.12 eV, 8% of their mean size (0.10 eV without RPBE)"}, "reaction_energy_eV": {"rev-vdW-DF2": 0.56, "r²SCAN+rVV10": 0.61, "optB88-vdW": 0.5, "RPBE": 0.55, "range": "0.11 eV, 20% of their mean size (0.11 eV without RPBE)", "signs": "agree"}, "rates": {"about": "By transition-state theory, at kT/h over the highest in free energy of the top and the two sides, with no tunnelling, diffusion or count of equivalent paths. Where two fragments meet, a constant is per site, and is to be multiplied by both coverages. The adsorbate's atoms vibrate harmonically on a rigid slab, with imaginary modes and those under 50 cm⁻¹ raised to that, which understates the entropy of what is loosely bound.", "°C": [200, 300, 400], "forward": {"rev-vdW-DF2_zero_point_change_to_the_top_eV": -0.16, "rev-vdW-DF2_prefactor_over_the_top_at_300_°C_per_s": "1.3e+13", "log10_rate_constant_per_s": {"rev-vdW-DF2": [-1.7, 1.0, 2.9], "r²SCAN+rVV10": [-2.7, 0.1, 2.1], "optB88-vdW": [-1.7, 1.0, 2.8], "RPBE": [-1.4, 1.2, 3.0], "range": [1.3, 1.1, 0.9], "range_without_RPBE": [1.0, 0.9, 0.8]}}, "backward": {"rev-vdW-DF2_zero_point_change_to_the_top_eV": -0.05, "rev-vdW-DF2_prefactor_over_the_top_at_300_°C_per_s": "1.8e+13", "log10_rate_constant_per_s": {"rev-vdW-DF2": [3.3, 5.1, 6.4], "r²SCAN+rVV10": [2.8, 4.7, 6.0], "optB88-vdW": [2.6, 4.5, 5.9], "RPBE": [3.4, 5.2, 6.4], "range": [0.8, 0.7, 0.5], "range_without_RPBE": [0.7, 0.6, 0.5]}}}, "in_rev-vdW-DF2": {"apart": {"CH3CH2CH*": "C to 1 Ni and 1 Si", "CH3CH2C*": "C to 1 Ni and 2 Si", "H*": "H to 1 Si"}, "along_the_path": {"before": {"eV_against_the_top_on_the_structures_mesh": -1.57, "parting_C1–H2_Å": 1.1, "bonded": "C to 1 Ni and 1 Si"}, "top": {"eV_against_the_top_on_the_structures_mesh": 0.0, "parting_C1–H2_Å": 1.86, "bonded": "C to 1 Ni and 1 Si; H to 1 Si"}, "after": {"eV_against_the_top_on_the_structures_mesh": -1.02, "parting_C1–H2_Å": 3.17, "bonded": "C to 1 Ni and 2 Si; H to 1 Si"}}, "at_the_top": {"bonds_to_the_slab_Å": {"C1–Si(s)": [1.84], "C1–Ni(s)": [1.98], "H2–Si(s)": [1.57]}, "own_bonds_Å": {"C1–C3": 1.5, "C3–H4": 1.11, "C3–H5": 1.11, "C3–C6": 1.53, "C6–H7": 1.1, "C6–H8": 1.1, "C6–H9": 1.1}, "bader_charge_e": -1.31, "bader_charges_e": {"C1": -0.97, "H2": -0.46, "C3": 0.07, "H4": 0.02, "H5": 0.0, "C6": 0.03, "H7": -0.0, "H8": -0.0, "H9": -0.0}, "work_function_eV": {"clean": 4.74, "with_it": 4.46}, "d_band_centre_of_the_bonded_atoms_when_clean_eV": -2.67, "largest_move_of_a_slab_atom_Å": 0.17, "wavenumbers_cm-1": "802i 65 87 138 219 224 292 449 512 656 763 915 1002 1033 1105 1219 1270 1355 1389 1437 1443 1730 2872 2910 2942 3010 3015", "structure_Å": "C1 0.00 0.00 1.10; H2 0.01 1.83 1.45; C3 0.58 -0.32 2.44; H4 0.84 -1.40 2.46; H5 1.53 0.22 2.60; C6 -0.39 -0.03 3.59; H7 0.05 -0.30 4.56; H8 -0.65 1.04 3.62; H9 -1.33 -0.59 3.46; Ni(s) 0.70 0.17 -0.74; Si(s) -1.34 -0.82 0.14; Si(s) 0.55 2.38 0.08"}}, "run_times": ["a search for a fragment's poses with the learned potential PET-MAD (117 atoms): 938 s on 16 vCPUs (AMD EPYC).", "a search for a step's saddles with the learned potential PET-MAD (117 atoms): 1,457 s on 16 vCPUs (AMD EPYC).", "rev-vdW-DF2 search for a saddle and its ends in our DFT code, with the learned potential PET-MAD choosing the steps, 2 runs (117 atoms): 443 to 893 s each on 16 vCPUs (AMD EPYC).", "rev-vdW-DF2 relaxation of a slab in our DFT code (108 atoms): 33 s on 16 vCPUs (AMD EPYC).", "rev-vdW-DF2 single point on a slab in our DFT code, with a search for lower electronic states, 3 runs (108 to 117 atoms): 26 to 320 s each on 16 vCPUs (AMD EPYC).", "r²SCAN+rVV10 single point on a slab in our DFT code, with a search for lower electronic states, 2 runs (108 to 117 atoms): 128 to 266 s each on 16 vCPUs (AMD EPYC).", "optB88-vdW single point on a slab in our DFT code, with a search for lower electronic states, 2 runs (108 to 117 atoms): 47 to 65 s each on 16 vCPUs (AMD EPYC).", "RPBE single point on a slab in our DFT code, with a search for lower electronic states, 2 runs (108 to 117 atoms): 37 to 45 s each on 16 vCPUs (AMD EPYC).", "searches for saddles and their ends with a learned potential, and not DFT (117 atoms): 20 s on one shared H100.", "rev-vdW-DF2 force constants of an adsorbate by finite differences in our DFT code, 2 runs (117 atoms): 363 to 724 s each on 16 vCPUs (AMD EPYC)."]}